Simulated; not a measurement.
{"film": "amorphous TiO₂", "gas": "HBr", "bond": "Ti–O", "reaction": "Ti–O + HBr → Ti–Br + H–O", "method": "Plane-wave PAW DFT in VASP 6.6.1, at Γ, in fixed periodic cells with one molecule and no spin. The learned potential PET-MAD, with D3(BJ), proposed paths from each bond's roomiest sides, chose the bonds that DFT repeats, and chose the optimiser's steps. r²SCAN+rVV10 converged every minimum and saddle on its own forces at 400 eV, and relaxed down both sides of each saddle. Vibrations, and the energies that an outcome or a doubt quotes, are also at those settings. The other energies are single points at those structures, at 600 eV and with harder PAW datasets for most non-metals, in r²SCAN+rVV10, r²SCAN, rev-vdW-DF2 and PBE0-D3(BJ), of which the last three may prefer other structures. The top and the products were also tried as a triplet and with opposed spins, in r²SCAN+rVV10.", "cells": "The film is modelled by 6 periodic cells, with no surface, which were chosen from 8 for a low energy and a wide gap. First the learned potential PET-MAD-S 1.6 quenched them from the melt at a median of about 50 K/ps, with springs to keep hot anions from pairing. r²SCAN, in an earlier build of our DFT code, then aged each by keeping whichever of over 100 local disturbances lowered it, and r²SCAN+rVV10 relaxed it to zero stress. This record uses 3 of them, with their atoms relaxed again in VASP.", "atoms_in_a_cell": {"O": 72, "Ti": 36}, "check_against_measurements": "These reactions missed our check against the literature, which is thin, and covers only H₂O and H₂ at Si–O, Ge–O, Si–Si and Si–N. With zero-point energies, r²SCAN+rVV10's lowest energies of reaction were 0.5 to 1.6 eV under four measured enthalpies, in silica, a sodium silicate and amorphous silicon, with one sign right. That mean error of 1.1 eV, or 530% of their size, misses both our first mark of 35% and the looser 0.3 eV that replaced it. Looking afterwards, we found each measured value between our lowest and typical ones, so these quickly made cells' most strained bonds are probably weaker than those that such measurements see. Only two of three measured orders were right, as H₂ came out harder to free from silicon than from its nitride. Two barriers met their mark of 25% on average, which says little: H₂'s release from silicon was 36% too high, and SiO₂'s typical barrier for H₂O matched a value that a model only extrapolates from the growth of cracks.", "known_errors": "In 14 such reactions of small molecules, all four functionals put the top too low against CCSD(T), by 0.16 to 0.23 eV on average (12 to 18%). So their agreement doesn't bound the error, and a rate may be 10³ to 10⁴ times too high at 25 °C, though tunnelling would raise the true one. Their energies of reaction were 0.03 to 0.05 eV off (4 to 8%). At 26 bonds in films, none of them a sulphide or selenide, our second DFT code agreed in r²SCAN+rVV10 to about 0.01 eV (1 to 2%). So did a 2×2×2 mesh, but for In₂O₃ and silicon's Si–Si, where it was 0.05 to 0.08 eV higher (3 to 13%). The search can miss the molecule's lowest pose near a bond, which leaves a barrier too low. The rest is by the learned potential. In a cell twice as wide, tops moved by 0.05 eV on average (3%) and products by 0.08 eV (13%), mostly down. The choice of random bonds leaves a typical value unsure by about 0.2 eV (11% of a top, and 27% of an energy of reaction), and a lowest value depends on these cells' few most strained bonds. The search is less sure in a film with a metal. In three of six such cases, twice the effort found a top or products 0.3 to 0.4 eV lower (about half the lowest values' mean size). It moved medians by up to 0.4 eV (45% of their mean size) for H₂O, and by up to 1.9 eV (160%) for HBr in Al₂O₃, so a large molecule's typical values in a dense film mean little.", "definitions": "The molecule H–Y splits across one of the film's bonds M–X, to give M–Y and X–H. Here M is Ti, X is O, and Y is the molecule's Br. At a metal, Y usually ends among several cations, of which M is only one and needn't be the nearest, so a film's different bonds can give much the same products. Energies over the free gas include the strain of making room in a cell of fixed volume, which a surface would spare, and which can outweigh the bonds' own energies in a dense film or for a large molecule. The molecule reacts alone, inside the film. A second molecule, a surface, a charge or a radical can lower the barrier greatly. Other reactions, as where H goes to an atom that isn't bonded to M, weren't searched, and may be easier or end lower. These products too may lie lower once they have moved further apart. The top is the path's highest saddle, and the barrier counts from the lowest minimum found before it, which is usually the intact molecule near the bond or bound to M. Its way through the film to that minimum isn't included, and may be the slower step. The potential also proposed other forms of the molecule and of the products near the path's two ends, and the ways between those and the path weren't followed. The energy of reaction is that of the products' lowest form found. Where the film relaxed lower once the gas was taken away, energies count from that. Rates are for one bond, by harmonic transition-state theory, with no tunnelling or back reaction. Only the molecule, M, X and X's own H vibrate, none more softly than 60 cm⁻¹. A prefactor goes with the barrier as given, and so holds the zero-point term. The rate at 1 bar is the rate once there times the chance that a molecule is there, in equilibrium with an ideal gas, and free energies have each gas at 1 bar. The film needn't last at these temperatures.", "search": "The cells have 608 such bonds. The potential searched 24 at random, and 24 more whose tops or products were their cell's lowest in a quicker look at the rest. At the random ones it found the molecule splitting at another bond first at 12, the molecule falling apart once it was put there at 5, products that didn't last at 4, a saddle at 2 and no path at 1. Those counts aren't DFT's.", "summary_eV": {"the lowest top over the free gas": {"note": "Of the 4 bonds studied, the molecule splits at another bond first at 2 and falls apart with no barrier once it's put there at 2. The lowest start with no barrier lies about 0.6 eV over the free gas, in r²SCAN+rVV10. By the potential, the molecule splits at another bond first at 12 of 24 random bonds, so it may have easier ways to react."}, "the barrier at the bond with the lowest top": {"note": "Of the 4 bonds studied, the molecule splits at another bond first at 2 and falls apart with no barrier once it's put there at 2. By the potential, the molecule splits at another bond first at 12 of 24 random bonds, so it may have easier ways to react."}, "the lowest energy of reaction": {"r²SCAN+rVV10": -0.52, "r²SCAN": -0.05, "rev-vdW-DF2": -0.3, "PBE0-D3(BJ)": -0.62, "note": "M and X stay bonded."}, "a typical top over the free gas": {"note": "Of the 2 typical bonds studied, the molecule splits at another bond first at 2."}, "a typical barrier": {"note": "None is given at a metal, where it would mostly measure dragging a bound molecule from another cation to a crowded bond."}, "a typical energy of reaction": {"r²SCAN+rVV10": 1.69, "r²SCAN": 2.15, "rev-vdW-DF2": 1.82, "PBE0-D3(BJ)": 1.51, "note": "It's over 2 bonds. The potential found a path of this reaction's own at only 7 of 24 random bonds. M and X stay bonded at 2 of them."}}, "methods_agree_on": {"the sign of the lowest energy of reaction": true, "the sign of a typical energy of reaction": true, "the order of their energies of reaction": true}, "bonds": [{"cell": 1, "atoms_M_and_X": [104, 72], "chosen_for": "being typical", "outcome": "By DFT, the molecule splits at another bond first, so only these products are given, as DFT relaxed them from the potential's. M and X stay bonded in the products.", "over_the_free_gas_and_the_bare_film_eV": {"products": {"r²SCAN+rVV10": 1.62, "r²SCAN": 2.1, "rev-vdW-DF2": 1.78, "PBE0-D3(BJ)": 1.44}}, "r²SCAN+rVV10": {"zero-point_energies_to_add_eV": {"products": 0.19}, "bare_film": {"M's_neighbours_Å": "O 1.74, O 1.93, O 1.98, O 2.03, O 2.10, O 2.16", "X's_neighbours_Å": "Ti 1.74, Ti 1.90", "angles_at_X_from_M_degrees": [165], "distances_Å": {"M–X": 1.74}, "Bader_charges": {"M": 2.33, "X": -1.06}, "gap_at_Γ_eV": {"r²SCAN+rVV10": 3.0, "PBE0-D3(BJ)": 4.96}}, "products": {"distances_Å": {"M–X": 1.95, "M–Y": 2.55, "Y–H": 2.71, "X–H": 0.99}, "Bader_charges": {"M": 2.28, "X": -1.22, "Y": -0.53, "H": 0.68}, "Y's_neighbours_Å": "Ti 2.47, Ti 2.55", "other_bonds_changed": {"made": {"O–Ti": 7, "O(X)–Ti": 1, "Ti–Br(Y)": 1}, "parted": {"O–Ti": 3, "O(X)–Ti": 1}}, "gap_at_Γ_eV": {"r²SCAN+rVV10": 2.56, "PBE0-D3(BJ)": 4.37}}, "atoms_about_M_in_the_products_Å": "Ti(M) 0.00 0.00 0.00; O 0.10 1.84 -0.21; O 1.34 -0.10 -1.33; O(X) -0.32 0.28 1.91; O 1.72 -0.23 1.11; O -1.09 0.37 -1.75; O -0.08 -2.29 -0.03; Br(Y) -2.45 -0.66 0.23; H(H) -1.19 0.45 2.35; Ti 1.60 1.89 -1.46; Ti 0.85 -1.02 2.75; O -0.61 -2.25 2.83; O -1.44 2.91 2.38; O -2.51 0.55 3.29; O -0.11 -0.27 4.31; Ti -3.86 -0.26 2.22; O -4.39 -0.17 -2.00; O -3.76 -1.97 2.51; O -4.97 0.88 0.65; Ti -2.64 2.65 3.67; O -4.52 -2.75 -0.22; Ti -1.83 -0.02 5.02", "rates": {"25 °C": {"free_energy_of_reaction_eV": 2.28}, "400 °C": {"free_energy_of_reaction_eV": 2.93}, "900 °C": {"free_energy_of_reaction_eV": 3.77}}}}, {"cell": 2, "atoms_M_and_X": [74, 56], "chosen_for": "a low top and low products", "outcome": "Once put beside the bond, the molecule falls apart with no barrier. It was let go from a structure that the potential had relaxed with the molecule held together, which is no minimum, and which r²SCAN+rVV10 at 400 eV puts about 0.7 eV over the free gas. M and X stay bonded in the products.", "over_the_free_gas_and_the_bare_film_eV": {"products": {"r²SCAN+rVV10": -0.52, "r²SCAN": -0.05, "rev-vdW-DF2": -0.3, "PBE0-D3(BJ)": -0.62}}, "r²SCAN+rVV10": {"zero-point_energies_to_add_eV": {"products": 0.15}, "bare_film": {"M's_neighbours_Å": "O 1.80, O 1.81, O 1.91, O 1.93, O 2.08", "X's_neighbours_Å": "Ti 1.70, Ti 2.08", "angles_at_X_from_M_degrees": [143], "distances_Å": {"M–X": 2.08}, "Bader_charges": {"M": 2.32, "X": -1.04}, "gap_at_Γ_eV": {"r²SCAN+rVV10": 3.0, "PBE0-D3(BJ)": 4.97}}, "products": {"distances_Å": {"M–X": 2.29, "M–Y": 2.76, "Y–H": 3.24, "X–H": 0.99}, "Bader_charges": {"M": 2.29, "X": -1.25, "Y": -0.59, "H": 0.66}, "Y's_neighbours_Å": "Ti 2.76, Ti 2.76, Ti 3.14", "other_bonds_changed": {"made": {"Ti–Br(Y)": 1}}, "gap_at_Γ_eV": {"r²SCAN+rVV10": 2.26, "PBE0-D3(BJ)": 3.99}}, "atoms_about_M_in_the_products_Å": "Ti(M) 0.00 0.00 0.00; O -0.13 0.28 -1.80; O -0.94 -1.58 -0.16; O -1.31 1.11 0.71; O 1.02 -0.25 1.70; O(X) 1.67 -1.47 -0.53; H(H) 2.23 -1.53 0.27; Br(Y) 2.18 1.58 -0.63; O 0.96 2.36 1.86; Ti 1.23 0.44 -2.96; Ti 1.09 -1.87 2.74; O 0.51 -2.18 -2.81; Ti 2.41 -2.25 -2.06; O 2.79 -2.05 1.90; O 2.90 -0.47 -2.86; O 4.11 -2.57 -1.43; Ti 4.45 -2.66 1.90", "rates": {"25 °C": {"free_energy_of_reaction_eV": 0.08}, "400 °C": {"free_energy_of_reaction_eV": 0.67}, "900 °C": {"free_energy_of_reaction_eV": 1.42}}}}, {"cell": 2, "atoms_M_and_X": [82, 60], "chosen_for": "being typical", "no_result": "r²SCAN+rVV10 gave no result here. The molecule split at another bond first."}, {"cell": 2, "atoms_M_and_X": [98, 43], "chosen_for": "being typical", "outcome": "By the potential, the molecule splits at another bond first, so only these products are given, as DFT relaxed them from the potential's. M and X stay bonded in the products.", "over_the_free_gas_and_the_bare_film_eV": {"products": {"r²SCAN+rVV10": 1.75, "r²SCAN": 2.2, "rev-vdW-DF2": 1.86, "PBE0-D3(BJ)": 1.57}}, "r²SCAN+rVV10": {"zero-point_energies_to_add_eV": {"products": 0.19}, "bare_film": {"M's_neighbours_Å": "O 1.77, O 1.88, O 1.96, O 1.99, O 2.22, O 2.24", "X's_neighbours_Å": "Ti 1.77, Ti 1.93", "angles_at_X_from_M_degrees": [155], "distances_Å": {"M–X": 1.77}, "Bader_charges": {"M": 2.29, "X": -1.1}, "gap_at_Γ_eV": {"r²SCAN+rVV10": 3.0, "PBE0-D3(BJ)": 4.97}}, "products": {"distances_Å": {"M–X": 1.98, "M–Y": 2.57, "Y–H": 3.52, "X–H": 1.0}, "Bader_charges": {"M": 2.26, "X": -1.27, "Y": -0.47, "H": 0.64}, "Y's_neighbours_Å": "Ti 2.57, Ti 2.74, Ti 3.03, Ti 3.12", "other_bonds_changed": {"made": {"O–Ti": 1, "Ti–Br(Y)": 1}, "parted": {"O–Ti(M)": 1}}, "gap_at_Γ_eV": {"r²SCAN+rVV10": 2.13, "PBE0-D3(BJ)": 3.89}}, "atoms_about_M_in_the_products_Å": "Ti(M) 0.00 0.00 0.00; O 1.04 0.42 1.47; O -0.58 -1.56 0.92; O(X) 1.35 -1.29 -0.67; O -1.03 1.70 0.10; O -1.82 -0.49 -0.92; H(H) 1.60 -1.80 0.14; Br(Y) 1.15 0.86 -2.13; Ti -1.56 -2.45 -0.44; O 1.44 2.65 -0.09; O -1.50 1.23 -2.79; O 2.08 -2.47 1.46; Ti 2.15 -1.01 2.78; Ti 0.27 -3.17 1.83; O -0.05 -3.72 -0.01; Ti 2.75 -1.82 -2.08; O -0.35 -0.35 -4.20; O 3.82 -1.79 -0.44; O 1.49 -3.05 -2.56; Ti -0.31 1.73 -4.29; O 3.08 -0.82 -3.52; Ti 3.67 -3.42 0.57; O 2.52 -4.51 -0.25; O 1.57 1.97 -4.61", "rates": {"25 °C": {"free_energy_of_reaction_eV": 2.41}, "400 °C": {"free_energy_of_reaction_eV": 3.06}, "900 °C": {"free_energy_of_reaction_eV": 3.9}}}}, {"cell": 2, "atoms_M_and_X": [105, 36], "chosen_for": "a low top", "outcome": "Once put beside the bond, the molecule falls apart with no barrier. It was let go from a structure that the potential had relaxed with the molecule held together, which is no minimum, and which r²SCAN+rVV10 at 400 eV puts about 0.6 eV over the free gas. M and X stay bonded in the products.", "over_the_free_gas_and_the_bare_film_eV": {"products": {"r²SCAN+rVV10": 0.07, "r²SCAN": 0.53, "rev-vdW-DF2": 0.26, "PBE0-D3(BJ)": -0.05}}, "r²SCAN+rVV10": {"zero-point_energies_to_add_eV": {"products": 0.16}, "bare_film": {"M's_neighbours_Å": "O 1.79, O 1.82, O 1.92, O 1.92, O 2.17", "X's_neighbours_Å": "Ti 1.92, Ti 1.98, Ti 2.07", "angles_at_X_from_M_degrees": [101, 131], "distances_Å": {"M–X": 1.92}, "Bader_charges": {"M": 2.27, "X": -1.22}, "gap_at_Γ_eV": {"r²SCAN+rVV10": 3.0, "PBE0-D3(BJ)": 4.97}}, "products": {"distances_Å": {"M–X": 2.14, "M–Y": 2.88, "Y–H": 2.15, "X–H": 1.0}, "Bader_charges": {"M": 2.24, "X": -1.32, "Y": -0.59, "H": 0.62}, "Y's_neighbours_Å": "Ti 2.80, Ti 2.88, Ti 3.16", "other_bonds_changed": {"made": {"Ti–Br(Y)": 1}}, "gap_at_Γ_eV": {"r²SCAN+rVV10": 2.43, "PBE0-D3(BJ)": 4.2}}, "atoms_about_M_in_the_products_Å": "Ti(M) 0.00 0.00 0.00; O -1.24 -0.18 1.25; O 0.74 1.61 -0.56; O -0.17 -0.97 -1.58; O -1.66 0.89 -0.99; O(X) 1.94 -0.84 0.26; H(H) 2.10 -0.33 1.11; O -0.54 -2.69 0.18; Br(Y) 1.17 1.13 2.38; O 0.60 -1.87 2.40; Ti 1.29 -2.73 1.10; Ti -0.94 -0.60 3.02; O 1.61 -3.45 -0.91; Ti 3.83 -0.47 -0.76; O 3.39 -1.64 -1.96; O 4.18 1.26 1.25; O 3.13 -3.08 1.61; O 4.71 -1.20 0.72; O 0.00 1.86 4.88", "rates": {"25 °C": {"free_energy_of_reaction_eV": 0.68}, "400 °C": {"free_energy_of_reaction_eV": 1.28}, "900 °C": {"free_energy_of_reaction_eV": 2.05}}}}], "run_times": ["r²SCAN+rVV10 relaxation of the film alone, in VASP, 3 runs (108 atoms): 407 to 551 s each on 16 vCPUs (AMD EPYC, Intel Xeon).", "a search for the reaction's paths with the learned potential PET-MAD and D3(BJ), 3 runs (110 atoms): 7,395 to 9,206 s each on 8 vCPUs (AMD EPYC, Intel Xeon).", "r²SCAN+rVV10 search for the saddle and its two sides, in VASP, with the learned potential PET-MAD choosing the steps, 3 runs (110 atoms): 1,077 to 1,225 s each on 16 vCPUs (AMD EPYC).", "r²SCAN+rVV10 relaxation of the products, in VASP, with the learned potential PET-MAD choosing the steps, 5 runs (110 atoms): 416 to 1,229 s each on 16 vCPUs (AMD EPYC, Intel Xeon).", "single points in r²SCAN+rVV10, then rev-vdW-DF2, then r²SCAN, then PBE0-D3(BJ), in VASP, 7 runs (2 to 110 atoms): 338 to 8,865 s each on 16 vCPUs (AMD EPYC, Intel Xeon).", "r²SCAN+rVV10 vibrations of the reacting atoms, by finite differences, in VASP, 8 runs (108 to 110 atoms): 1,178 to 2,857 s each on 16 vCPUs (AMD EPYC, Intel Xeon).", "r²SCAN+rVV10 single points with no spin, opposed spins and as a triplet, in VASP, 4 runs (110 atoms): 935 to 1,372 s each on 16 vCPUs (AMD EPYC, Intel Xeon).", "r²SCAN+rVV10 relaxation of the film once the gas is taken out, in VASP, with the learned potential PET-MAD choosing the steps, 4 runs (108 atoms): 594 to 1,095 s each on 16 vCPUs (AMD EPYC, Intel Xeon).", "r²SCAN+rVV10 relaxation and vibrations of the free gas, in VASP (2 atoms): 370 s on 16 vCPUs (AMD EPYC)."]}